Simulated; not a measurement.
{"formula": "Mg6Cu7", "space_group": "R-3m", "property": "electric field gradients and quadrupole couplings", "method": {"name": "r²SCAN", "program": "dft", "known_error": "In our tests on 74 crystals, 83 quadrupole couplings of various elements lay typically 10% from the measured ones, and within 25% four times in five, though small ones can be far off."}, "notes": ["The gradients are for atoms at rest. Vzz is the tensor's principal value of largest size. A coupling is the size of eQVzz/h, for the isotope's tabulated quadrupole moment Q (Stone, IAEA, INDC(NDS)-0833, 2021). A site's number counts its element's sites in the structure's order."], "caution": "Some of these results are doubtful; see the notes after them.", "values": {"sites": {"Mg1": {"Vzz_1e21_V_per_m2": -1.05, "asymmetry": 0.0, "isotope": "25Mg", "quadrupole_coupling_size_MHz": 5.05, "highest_NQR_line_MHz": 1.51}, "Mg2": {"Vzz_1e21_V_per_m2": -0.62, "asymmetry": 0.0, "isotope": "25Mg", "quadrupole_coupling_size_MHz": 2.96, "highest_NQR_line_MHz": 0.888}, "Mg3": {"Vzz_1e21_V_per_m2": 0.71, "asymmetry": 0.0, "isotope": "25Mg", "quadrupole_coupling_size_MHz": 3.43, "highest_NQR_line_MHz": 1.03}, "Cu1": {"Vzz_1e21_V_per_m2": -5.07, "asymmetry": 0.0, "Vzz_axis": "along c", "isotope": "63Cu", "quadrupole_coupling_size_MHz": 26.9, "highest_NQR_line_MHz": 13.5}, "Cu2": {"Vzz_1e21_V_per_m2": -5.06, "asymmetry": 0.24, "Vzz_axis": "at 31° to its shortest bond (to Cu)", "isotope": "63Cu", "quadrupole_coupling_size_MHz": 26.9, "highest_NQR_line_MHz": 13.6}}}, "structure": {"cell": {"a": 5.005, "c": 27.159}, "sites": [["Mg", "6c", 0, 0, 0.1674], ["Mg", "6c", 0, 0, 0.3455], ["Mg", "6c", 0, 0, 0.4484], ["Cu", "3a", 0, 0, 0], ["Cu", "18h", 0.1662, 0.8338, 0.7418]], "relaxed_in": "r²SCAN", "starting_structure": "a calculated one from the Alexandria database"}, "ground_state": {"method": "r²SCAN", "program": "dft", "energy_above_hull_meV_per_atom": 16, "magnetic_order": "none"}, "notes_on_the_results": {"notes": ["At Cu2, a coarser mesh of k-points changes the gradient by 5%.", "By Löwdin's projections, Cu1's d orbitals hold 9.83 electrons, and dxy + dx²−y² − (dxz + dyz)/2 − dz² is +0.01, with z along the axis of Vzz; Cu2's d orbitals hold 9.83 electrons, and dxy + dx²−y² − (dxz + dyz)/2 − dz² is +0.02, with z along the axis of Vzz. These counts move charge from anions to cations, so they compare only between sites with like neighbours, and to about 0.03 electron. A positive imbalance makes Vzz more positive, but uneven p orbitals, which aren't counted, often outweigh it.", "At Mg1, Mg2 and Mg3, a coarser mesh of k-points may change the gradient by up to a quarter, or by 0.04 × 10²¹ V/m² where it is small."]}, "run_times": {"this_property": ["r²SCAN single point with electric field gradients (13 atoms, 1,323 k-points): 13 s on 16 vCPUs (AMD EPYC).", "r²SCAN single point with electric field gradients (13 atoms, 500 k-points): 24 s on 4 vCPUs (AMD EPYC).", "r²SCAN single point (13 atoms, 500 k-points): 39 s on 4 vCPUs (AMD EPYC).", "Together these used 7.7 vCPU-minutes."]}}